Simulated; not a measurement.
{"formula": "C22H34Co2N2O20", "space_group": "P-1", "property": "surface energy and band edges", "of": {"face": "(1 -1 0)", "terminations": ["Co, with H2O2 at 0.33 Å beneath it as cut", "H2O2, with H at 0.17 Å beneath it as cut"]}, "method": {"name": "r²SCAN+rVV10 on a slab", "program": "dft"}, "notes": ["The cut breaks 2.5 Co–O (2.06 to 2.09 Å) and 1.7 H–O (0.97 Å) bonds per nm², besides 3.4 H···O (1.59 to 1.79 Å) hydrogen bonds, for the two new faces together.", "The slab's two sides differ, so its energy and stress are their means, and any pair of numbers is in the order of the terminations.", "The slab is bare and stoichiometric. A learned potential (PET-OMat) chose its cut.", "The remaining notes are on the crystal's structure and ground state.", "Without a U, the gap in r²SCAN+rVV10 of a compound with moments on an open d shell can be several times too narrow.", "r²SCAN+rVV10 can choose the wrong magnetic order, or give one to a crystal that really has none."], "caution": "Some of these results are doubtful; see the notes after them.", "values": {"mean_surface_energy_J_per_m2": null, "ionisation_energy_eV": null, "electron_affinity_eV": null}, "structure": {"cell": {"a": 6.998, "b": 10.378, "c": 10.466, "alpha": 111.11, "beta": 102.1, "gamma": 89.98}, "sites": [["N", "2i", 0.0184, 0.1439, 0.5186], ["H", "2i", 0.0413, 0.7739, 0.506], ["H", "2i", 0.0893, 0.9916, 0.6898], ["H", "2i", 0.0864, 0.3338, 0.8249], ["H", "2i", 0.1343, 0.8269, 0.3207], ["H", "2i", 0.1559, 0.1791, 0.5886], ["H", "2i", 0.1573, 0.0761, 0.349], ["H", "2i", 0.1616, 0.2959, 0.3073], ["H", "2i", 0.2636, 0.9329, 0.493], ["H", "2i", 0.2649, 0.8332, 0.9059], ["H", "2i", 0.2675, 0.681, 0.6481], ["H", "2i", 0.2917, 0.334, 0.4647], ["H", "2i", 0.3188, 0.977, 0.899], ["H", "2i", 0.3245, 0.6509, 0.4972], ["H", "2i", 0.3291, 0.4446, 0.2653], ["H", "2i", 0.4107, 0.7252, 0.0619], ["H", "2i", 0.4278, 0.9748, 0.1335], ["H", "2i", 0.4378, 0.0901, 0.7691], ["Co", "1a", 0, 0, 0], ["Co", "1g", 0, 0.5, 0.5], ["C", "2i", 0.0493, 0.0341, 0.388], ["C", "2i", 0.1215, 0.9086, 0.4184], ["C", "2i", 0.1197, 0.2358, 0.0307], ["C", "2i", 0.1671, 0.4073, 0.9241], ["C", "2i", 0.1978, 0.3737, 0.0435], ["C", "2i", 0.2081, 0.5656, 0.7992], ["C", "2i", 0.2402, 0.5345, 0.9305], ["C", "2i", 0.3017, 0.4694, 0.1715], ["C", "2i", 0.347, 0.6285, 0.058], ["C", "2i", 0.3774, 0.5969, 0.1791], ["C", "2i", 0.4938, 0.3081, 0.6855], ["O", "2i", 0.0245, 0.1521, 0.913], ["O", "2i", 0.1078, 0.4756, 0.6884], ["O", "2i", 0.148, 0.1988, 0.1363], ["O", "2i", 0.163, 0.3419, 0.4078], ["O", "2i", 0.2155, 0.66, 0.5458], ["O", "2i", 0.2598, 0.9348, 0.9551], ["O", "2i", 0.2844, 0.679, 0.8056], ["O", "2i", 0.3889, 0.2104, 0.688], ["O", "2i", 0.4495, 0.0089, 0.7965], ["O", "2i", 0.4924, 0.3337, 0.5761]], "relaxed_in": "r²SCAN+rVV10", "starting_structure": "a measured one from the Crystallography Open Database", "slab": {"atoms": 240, "thickness_A": 17.4, "surface_cell": {"a": 10.47, "b": 12.52, "gamma": 65.4}}}, "ground_state": {"method": "r²SCAN+rVV10", "program": "dft", "energy_above_hull_meV_per_atom": 109, "magnetic_order": "ferromagnetic", "kind_of_order_is_decided_in_this_method": false}, "notes_on_the_results": {"notes": ["As cut, the slab has an electric field inside, from a polar cut or from charge that passes between its sides, and it wasn't relaxed. Another termination of this face needn't have one. Such a field tilts a slab's levels, and makes its energy depend on its thickness. So its figures are unreliable, and none is given as a value.", "The remaining notes are on the crystal's structure and ground state.", "The magnetic order is undecided, since the lowest states are too close to rank with confidence."], "on_the_method": {"known_error": "None applies, since it gives no value."}}, "run_times": {"this_property": ["The learned potential PET-OMat, first guess at the structure, which DFT may not use (80 atoms): 53 s on 4 vCPUs (AMD EPYC).", "The learned potential PET-OMat, screening and relaxations of candidate slabs, 8 runs: from 8 s (at most 96 atoms) to 21 min (at most 200 atoms, 8 faces) on 16 vCPUs, summing to 54 min.", "r²SCAN+rVV10 relaxation in a fixed cell, 8 runs (spin-polarised, cell with vacuum): from 3.0 min (160 atoms, 4 k-points, 13 steps) to 12 min (160 atoms, 18 k-points, 14 steps) on 16 vCPUs, summing to 47 min.", "r²SCAN+rVV10 relaxation in a fixed cell (240 atoms, 18 k-points, spin-polarised, cell with vacuum, 13 steps): 23 min on 32 vCPUs (Intel Xeon).", "r²SCAN+rVV10 single point, 25 runs (spin-polarised): from 18 s (80 atoms, 20 k-points) to 44 min (240 atoms, 30 k-points, cell with vacuum) on 16 vCPUs, summing to 3.2 h.", "r²SCAN+rVV10 single point (240 atoms, 30 k-points, spin-polarised, cell with vacuum): 25 min on 32 vCPUs (Intel Xeon).", "r²SCAN+rVV10 single point with band energies, 5 runs (spin-polarised): from 12 s (80 atoms, 12 k-points, bands at 1 k-point) to 39 min (240 atoms, 32 k-points, bands at 17 k-points, cell with vacuum) on 16 vCPUs, summing to 53 min.", "HSE06 single point with band energies (80 atoms, 12 k-points, bands at 2 k-points, spin-polarised): 1.7 min on 32 vCPUs (Intel Xeon).", "HSE06 single point, 3 runs (160 atoms, 4 k-points, spin-polarised, cell with vacuum): 7.7 to 21 min each on 16 vCPUs, summing to 38 min.", "HSE06 single point (160 atoms, 6 k-points, spin-polarised, cell with vacuum): 15 min on 32 vCPUs (Intel Xeon).", "Together these used 138 vCPU-hours.", "These runs were for 7 cuts of its faces together."]}}